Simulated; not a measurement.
{"formula": "C15H14N2O4", "space_group": "C2/c", "property": "refractive index and optical absorption", "method": {"name": "r²SCAN+rVV10 by independent particles, moved to HSE06's gap, without excitons, local fields, phonons or spin–orbit coupling", "program": "dft", "known_error": "In our tests on three crystals of molecules or rare-gas atoms the refractive index was 6 to 9% too high, partly because their relaxed cells are denser than the measured ones."}, "notes": ["Local fields, which are strong in a molecule or a molecular ion, would lower the index most along its bonds, and can halve the birefringence, though they hardly changed a carbonate's.", "The onsets rest on HSE06's gap, which is too narrow in such crystals, and leave out excitons, which lower a real edge and so take back much of that error, or reverse it. In our two tests, that gap lay 0.3 and 0.4 eV above the measured edge of absorption.", "The remaining notes are on the crystal's structure and ground state.", "In a crystal of molecules, the gap in r²SCAN+rVV10 was typically 35 to 45% narrower than by G₀W₀ in our tests."], "values": {"refractive_index_at_long_wavelengths": 1.72, "electronic_permittivity": 2.95, "refractive_index_at_589_nm": 1.75, "refractive_index_at_589_nm_by_polarisation": {"at 30° from a": 1.68, "along b": 1.72, "at 20° from c": 1.85}, "birefringence_at_long_wavelengths": 0.155, "birefringence_at_589_nm": 0.164, "abbe_number": 29, "onset_of_direct_absorption_at_1_per_μm_eV": 4.88, "onset_above_band_gap_eV": 0.21, "onset_of_direct_absorption_at_10_per_μm_eV": 5.23, "direct_absorption_at_589_nm_per_μm": 0, "efficiency_of_an_ideal_solar_cell_0.5_μm_thick_by_direct_absorption_percent": 0.0}, "structure": {"cell": {"a": 23.613, "b": 4.776, "c": 11.444, "beta": 99.91}, "sites": [["C", "4e", 0, 0.086, 0.25], ["C", "8f", 0.0161, 0.0833, 0.8617], ["C", "8f", 0.0846, 0.4158, 0.9456], ["C", "8f", 0.129, 0.381, 0.4241], ["C", "8f", 0.1469, 0.3503, 0.3148], ["C", "8f", 0.1528, 0.2047, 0.5168], ["C", "8f", 0.1881, 0.1502, 0.3039], ["C", "8f", 0.2098, 0.0124, 0.9023], ["H", "8f", 0.0194, 0.2144, 0.6205], ["H", "8f", 0.0295, 0.0524, 0.4378], ["H", "8f", 0.0355, 0.222, 0.2363], ["H", "8f", 0.1278, 0.4764, 0.2396], ["H", "8f", 0.1383, 0.2193, 0.6016], ["H", "8f", 0.2028, 0.1181, 0.2201], ["H", "8f", 0.2423, 0.1711, 0.8979], ["O", "8f", 0.0635, 0.2676, 0.8488], ["O", "8f", 0.0684, 0.3891, 0.0403], ["N", "8f", 0.1923, 0.0116, 0.5072]], "relaxed_in": "r²SCAN+rVV10", "starting_structure": "a measured one from the Crystallography Open Database"}, "ground_state": {"method": "r²SCAN+rVV10", "program": "dft", "energy_above_hull_meV_per_atom": 224, "magnetic_order": "none"}, "notes_on_the_results": {"notes": ["Every transition is moved up by 1.20 eV, which makes the least direct gap 4.68 eV, as in HSE06. That is also its band gap, to within 0.02 eV.", "The transition across r²SCAN+rVV10's least direct gap, at Γ, is weak: its Kane energy 2|p|²/m is 0.04 eV, as a mean over polarisations. That is summed over the 3 transitions within about 0.03 eV of the lowest. The first transition at that point whose mean Kane energy is 1 eV or more lies 0.73 eV higher.", "Some polarisation reaches 1 per μm at 4.76 eV, and at 5.22 eV all of them do, a spread of 0.47 eV. The first polarisation lies along b and the last at 11° from c, 90° apart. In between, the strongest absorption falls back to 0.21 per μm, at 5.01 eV.", "Up to 12 eV, the mean ε₂, smoothed by 0.1 eV, has peaks of 3.7 at 5.5 eV, 4.9 at 6.4 eV, 2.7 at 7.1 eV and 1.6 at 8.8 eV.", "The remaining notes are on the crystal's structure and ground state.", "Its volume ends 5% smaller than in the measured structure from which it began. The calculation leaves out thermal and zero-point expansion."]}, "run_times": {"this_property": ["HSE06 single point with band energies (70 atoms, 10 k-points, bands at 5 k-points): 28 s on 16 vCPUs (AMD EPYC).", "r²SCAN+rVV10 single point with independent-particle optics (70 atoms, 24 k-points, 12-point k-mesh for the optics, 268 bands, k·p interpolation between the k-points): 41 s on 16 vCPUs (AMD EPYC).", "r²SCAN+rVV10 single point with independent-particle optics (70 atoms, 24 k-points, 1 k-point for the optics, 96 empty bands): 30 s on 16 vCPUs (AMD EPYC).", "Together these used 26 vCPU-minutes."]}}